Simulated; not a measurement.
{"formula": "BaAg2GeS4", "space_group": "I222", "property": "effective masses", "method": {"name": "r²SCAN without spin–orbit coupling or phonons, as the bare bands' conductivity masses, averaged over each edge's carriers at 300 K", "program": "The DFT code and BoltzTraP2 26.3.1", "known_error": "In our tests against HSE06 with spin–orbit coupling, r²SCAN's mean masses were 8% off for the electrons of 12 semiconductors and 13% off for the holes of nine, which were mostly too light."}, "notes": ["A carrier's mass is the harmonic mean over directions.", "The distance to the next band is the least at one k-point, among the states within 0.1 eV of the edge.", "Coordinates of k are in the reciprocal axes of the conventional cell.", "The remaining notes are on the crystal's structure and ground state.", "r²SCAN puts Cu's and Ag's filled d levels too high, so such a compound's gap is typically 0.6 to 1.1 eV too narrow, and can close."], "structure": {"cell": {"a": 6.743, "b": 7.038, "c": 8.059}, "sites": [["Ag", "4i", 0, 0, 0.3063], ["Ba", "2b", 0.5, 0, 0], ["Ge", "2d", 0, 0.5, 0], ["S", "8k", 0.1896, 0.315, 0.1577]], "relaxed_in": "r²SCAN", "starting_structure": "a calculated one from the Open Quantum Materials Database"}, "values": {"electron_mass_mₑ": 0.3, "electron_masses_by_direction_mₑ": {"along a": 0.23, "along b": 0.3, "along c": 0.45}, "electron_density_of_states_mass_mₑ": 0.31, "effective_density_of_conduction_states_at_300_K_per_cm3": 4.4e+18, "conduction_bottom_at": "Γ", "distance_to_the_next_conduction_band_eV": 1.5, "hole_mass_mₑ": 0.5, "hole_masses_by_direction_mₑ": {"along a": 0.41, "along b": 0.44, "along c": 0.73}, "hole_density_of_states_mass_mₑ": 0.5, "effective_density_of_valence_states_at_300_K_per_cm3": 8.8e+18, "valence_top_at": "zone-boundary point k = (0, 0, 1)", "distance_to_the_next_valence_band_eV": 1.53}, "ground_state": {"method": "r²SCAN", "program": "dft", "energy_above_hull_meV_per_atom": 0, "magnetic_order": "none"}, "run_times": {"this_property": ["r²SCAN single point with band energies, 3 runs (8 atoms, 4×4×4 k-mesh): from 23 s (bands at 58 k-points) to 29 s (bands at 105 k-points) on 4 vCPUs (AMD EPYC), summing to 80 s.", "r²SCAN single point with band energies, 3 runs (8 atoms, 4×4×4 k-mesh): from 10 s (bands at 179 k-points) to 14 s (bands at 320 k-points) on 16 vCPUs (AMD EPYC), summing to 35 s.", "BoltzTraP2, band interpolation and Boltzmann transport (8 atoms, 2 bands, 433 irreducible k-points): 12 s on 4 vCPUs (Intel Xeon).", "Together these used 15 vCPU-minutes."]}}